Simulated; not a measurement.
{"series": "AlCl2*, on the clean faces of conductors", "what_changes": "the face", "about": "These values are gathered from the members' own records, and the series may have further members that aren't given here. A pair of members is compared in the methods that have both. The methods disagree on it if two put it in opposite orders, each by more than any stated margin, and it's otherwise too close to tell if one is within that margin. Signs are counted likewise. A percentage is null where the mean size is within the margin. Agreement between methods doesn't show that they're right.", "quantities": [{"quantity": "the energy of Al(solid) + 2 HCl(g) → AlCl2* + H2(g), in eV", "methods_and_checks": ["Plane-wave PAW DFT. rev-vdW-DF2 made the structures and vibrations, from starts that learned potentials proposed, and r²SCAN+rVV10, optB88-vdW and RPBE are single points on those structures. optB88-vdW is close kin to rev-vdW-DF2, so their agreement shows little, and RPBE has no dispersion, so it binds large fragments too weakly. A star marks what is adsorbed. Each fragment is alone in its cell on a clean face, where a film that grows is crowded and rough. Energies are electronic, with no zero-point energy unless they say so. Against 9 binding energies of H, O and small molecules on Ru, Rh and Ir, derived from measurements, the mean absolute error was 0.33 eV (29% of the mean size) in rev-vdW-DF2, 0.49 (43%) in r²SCAN+rVV10, 0.33 (29%) in optB88-vdW and 0.29 (25%) in RPBE. In rev-vdW-DF2, all of them were too strong. RPBE's error is mostly that of NH₃ and two alkanes, which it binds too weakly or not at all. In rev-vdW-DF2, 7 differences between them of over 0.2 eV (0.61 on average) were 25% off, and 100% had the right sign. So rev-vdW-DF2 missed our pass mark (0.2 eV and 25%, with differences under 50% off and 85% right in sign). Trends between faces are barely tested. No measured case had a halogen, a precursor or a large ligand, or was on Mo or a compound. In all 26 whole reactions that were checked against tabulated enthalpies (of metal halides, carbonyls and RuO₄), all four methods put the way from the gaseous precursor to the film too far uphill, by a mean 1.6 to 1.9 eV a molecule (47% to 57% of the mean size). Their spread doesn't show this error, and how it's shared among the steps is unknown."], "members": [{"member": "Al₃Sc(111)", "rev-vdW-DF2": -3.29, "r²SCAN+rVV10": -3.43, "optB88-vdW": -3.52, "RPBE": -2.71}, {"member": "Al₃Ta(110)", "rev-vdW-DF2": -3.22, "r²SCAN+rVV10": -3.35, "optB88-vdW": -3.4, "RPBE": -2.61}, {"member": "Al₃Ti(110)", "rev-vdW-DF2": -3.44, "r²SCAN+rVV10": -3.56, "optB88-vdW": -3.62, "RPBE": -2.84}, {"member": "Co(0001)", "note": "In DFT 1 of its 4 starts didn't stay whole, and the lowest of those became AlCl* + Cl*, so this minimum may be a high and short-lived one, whose energy is no guide to how strongly the face binds it.", "rev-vdW-DF2": -3.49, "r²SCAN+rVV10": -3.65, "optB88-vdW": -3.7, "RPBE": -2.7}, {"member": "CoAl(110)", "rev-vdW-DF2": -3.81, "r²SCAN+rVV10": -4.11, "optB88-vdW": -4.0, "RPBE": -3.11}, {"member": "Cu(111)", "rev-vdW-DF2": -3.05, "r²SCAN+rVV10": -3.33, "optB88-vdW": -3.29, "RPBE": -2.37}, {"member": "D0₂₃-ZrAl₃(110)", "rev-vdW-DF2": -3.4, "r²SCAN+rVV10": -3.5, "optB88-vdW": -3.57, "RPBE": -2.83}, {"member": "Ir(111)", "rev-vdW-DF2": -4.17, "r²SCAN+rVV10": -4.54, "optB88-vdW": -4.36, "RPBE": -3.31}, {"member": "IrAl(110)", "rev-vdW-DF2": -4.07, "r²SCAN+rVV10": -4.31, "optB88-vdW": -4.29, "RPBE": -3.4}, {"member": "Mo(110)", "note": "In DFT 2 of its 5 starts didn't stay whole, and the lowest of those became AlCl* + Cl*, so this minimum may be a high and short-lived one, whose energy is no guide to how strongly the face binds it.", "rev-vdW-DF2": -3.8, "r²SCAN+rVV10": -3.98, "optB88-vdW": -3.98, "RPBE": -2.86}, {"member": "Mo(111)", "rev-vdW-DF2": -4.99, "r²SCAN+rVV10": -5.36, "optB88-vdW": -5.12, "RPBE": -4.2}, {"member": "Mo(321)", "note": "In DFT 4 of its 5 starts didn't stay whole, and the lowest of those became AlCl* + Cl*, so this minimum may be a high and short-lived one, whose energy is no guide to how strongly the face binds it.", "rev-vdW-DF2": -4.82, "r²SCAN+rVV10": -5.14, "optB88-vdW": -4.94, "RPBE": -3.86}, {"member": "Ni(111)", "note": "In DFT 1 of its 4 starts didn't stay whole, and the lowest of those became AlCl* + Cl*, so this minimum may be a high and short-lived one, whose energy is no guide to how strongly the face binds it.", "rev-vdW-DF2": -3.69, "r²SCAN+rVV10": -3.91, "optB88-vdW": -3.92, "RPBE": -2.89}, {"member": "NiAl(100)", "rev-vdW-DF2": -3.72, "r²SCAN+rVV10": -3.84, "optB88-vdW": -3.96, "RPBE": -3.15}, {"member": "NiAl(110)", "rev-vdW-DF2": -3.4, "r²SCAN+rVV10": -3.62, "optB88-vdW": -3.6, "RPBE": -2.75}, {"member": "Ni₂Al₃(10-11)", "rev-vdW-DF2": -3.4, "r²SCAN+rVV10": -3.41, "optB88-vdW": -3.68, "RPBE": -2.93}, {"member": "Rh(100)", "note": "In DFT 1 of its 5 starts didn't stay whole, and the lowest of those became AlCl* + Cl*, so this minimum may be a high and short-lived one, whose energy is no guide to how strongly the face binds it.", "rev-vdW-DF2": -4.3, "r²SCAN+rVV10": -4.66, "optB88-vdW": -4.5, "RPBE": -3.48}, {"member": "Rh(111)", "note": "In DFT 1 of its 3 starts didn't stay whole, and the lowest of those became AlCl* + Cl*, so this minimum may be a high and short-lived one, whose energy is no guide to how strongly the face binds it.", "rev-vdW-DF2": -4.05, "r²SCAN+rVV10": -4.37, "optB88-vdW": -4.27, "RPBE": -3.21}, {"member": "Rh(211)", "note": "In DFT 1 of its 5 starts didn't stay whole, and the lowest of those became AlCl* + Cl*, so this minimum may be a high and short-lived one, whose energy is no guide to how strongly the face binds it.", "rev-vdW-DF2": -4.87, "r²SCAN+rVV10": -5.37, "optB88-vdW": -4.98, "RPBE": -3.78}, {"member": "RhAl(110)", "rev-vdW-DF2": -3.83, "r²SCAN+rVV10": -4.02, "optB88-vdW": -4.04, "RPBE": -3.16}, {"member": "Ru(0001)", "note": "In DFT 2 of its 5 starts didn't stay whole, and the lowest of those became AlCl* + Cl*, so this minimum may be a high and short-lived one, whose energy is no guide to how strongly the face binds it.", "rev-vdW-DF2": -3.95, "r²SCAN+rVV10": -4.24, "optB88-vdW": -4.15, "RPBE": -3.14}, {"member": "RuAl(100)", "rev-vdW-DF2": -3.1, "r²SCAN+rVV10": -3.2, "optB88-vdW": -3.35, "RPBE": -2.51}, {"member": "RuAl(110)", "rev-vdW-DF2": -3.87, "r²SCAN+rVV10": -4.13, "optB88-vdW": -4.06, "RPBE": -3.16}, {"member": "W(110)", "note": "It has a pose 0.23 eV lower in rev-vdW-DF2 that counts as broken, though its Al–Cl distance is only 3.06 Å, so its energy depends on where a bond is taken to end. In DFT 3 of its 6 starts didn't stay whole, and the lowest of those became AlCl* + Cl*, so this minimum may be a high and short-lived one, whose energy is no guide to how strongly the face binds it.", "rev-vdW-DF2": -3.8, "r²SCAN+rVV10": -4.05, "optB88-vdW": -3.95, "RPBE": -2.85}, {"member": "γ-TiAl(110)", "rev-vdW-DF2": -3.51, "r²SCAN+rVV10": -3.68, "optB88-vdW": -3.69, "RPBE": -2.94}, {"member": "η₂-CuAl(001)", "rev-vdW-DF2": -3.29, "r²SCAN+rVV10": -3.4, "optB88-vdW": -3.54, "RPBE": -2.53}, {"member": "θ-CuAl₂(001)", "rev-vdW-DF2": -3.14, "r²SCAN+rVV10": -3.22, "optB88-vdW": -3.46, "RPBE": -2.64}, {"member": "θ-CuAl₂(101)", "rev-vdW-DF2": -3.0, "r²SCAN+rVV10": -3.17, "optB88-vdW": -3.22, "RPBE": -2.43}], "agreement": {"margin": 0.05, "all methods but RPBE": {"on_each_member's_sign": {"agree": 28, "disagree": 0}, "on_each_pair's_order": {"agree": 336, "disagree": 6, "too_close_to_tell": 36}}, "all methods": {"on_each_member's_sign": {"agree": 28, "disagree": 0}, "on_each_pair's_order": {"agree": 310, "disagree": 24, "too_close_to_tell": 44}}, "r²SCAN+rVV10 against rev-vdW-DF2": {"on_each_member's_sign": {"agree": 28, "disagree": 0}, "on_each_pair's_order": {"agree": 346, "disagree": 1, "too_close_to_tell": 31}, "mean_difference": -0.217, "mean_absolute_difference_as_percent_of_the_mean_size": 5.8, "mean_absolute_difference_in_changes_between_members_as_percent_of_their_mean_size": 21.1}, "optB88-vdW against rev-vdW-DF2": {"on_each_member's_sign": {"agree": 28, "disagree": 0}, "on_each_pair's_order": {"agree": 346, "disagree": 1, "too_close_to_tell": 31}, "mean_difference": -0.203, "mean_absolute_difference_as_percent_of_the_mean_size": 5.4, "mean_absolute_difference_in_changes_between_members_as_percent_of_their_mean_size": 8.5}, "RPBE against rev-vdW-DF2": {"on_each_member's_sign": {"agree": 28, "disagree": 0}, "on_each_pair's_order": {"agree": 320, "disagree": 11, "too_close_to_tell": 47}, "mean_difference": 0.719, "mean_absolute_difference_as_percent_of_the_mean_size": 19.3, "mean_absolute_difference_in_changes_between_members_as_percent_of_their_mean_size": 29.4}}}]}